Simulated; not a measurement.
{"formula": "PbCuAsS3", "space_group": "Pmn2_1", "property": "an insulator's quasiparticle gap, as photoemission measures it", "method": {"name": "G₀W₀, starting from the crystal as relaxed in r²SCAN", "program": "dft", "settings": {"start": "r²SCAN"}, "as_run": ["G₀W₀ from r²SCAN, by the DFT code, on the structure that r²SCAN relaxed in the DFT code, with the screening's full dependence on frequency and without spin–orbit coupling or phonons."], "by_quantity": ["band gap, least direct gap: G₀W₀ from r²SCAN"], "in_general": "One step of many-body perturbation theory corrects a starting functional's band edges for screened exchange and correlation. Excitons, phonons and spin–orbit coupling, which usually lower absorption edges, are left out. Started from r²SCAN it averaged 0.1 eV above 24 simple solids' measured gaps, and started from HSE06 0.3, scattering by 0.2. Those tests extrapolated the basis, where this calculation takes the DFT code's correction for it, and their errors needn't hold where compact d or f levels form a band edge. The DFT code calculates the quasiparticle levels. Our own scripts extrapolate them in k-points, apply the DFT code's correction for the incomplete basis, interpolate the corrections onto the crystal's denser bands, and for heavy atoms may estimate spin–orbit coupling from its effect in r²SCAN."}, "notes": ["G₀W₀ from r²SCAN, by the DFT code, on the structure that r²SCAN relaxed in the DFT code, with the screening's full dependence on frequency and without spin–orbit coupling or phonons."], "caution": "Some of these results are doubtful; see the notes after them.", "structure": {"cell": {"a": 7.615, "b": 8.148, "c": 8.954}, "sites": [["Pb", "2a", 0, 0.0485, 0], ["Pb", "2a", 0, 0.419, 0.308], ["Cu", "4b", 0.239, 0.226, 0.7304], ["As", "2a", 0, -0.0002, 0.4667], ["As", "2a", 0, 0.5671, 0.8814], ["S", "2a", 0, 0.2472, 0.5828], ["S", "2a", 0, 0.7177, 0.1], ["S", "4b", 0.2249, 0.0467, 0.3039], ["S", "4b", 0.2279, 0.3953, 0.9373]], "relaxed_in": "r²SCAN", "starting_structure": "a measured one from the Crystallography Open Database"}, "values": {"band_gap_by_G₀W₀_from_r²SCAN_in_eV": 1.78, "least_direct_gap_by_G₀W₀_from_r²SCAN_in_eV": 1.78, "excess_of_the_least_direct_gap_over_the_band_gap_by_G₀W₀_from_r²SCAN_in_eV": 0}, "notes_on_the_results": {"notes": ["Band gap by G₀W₀: 1.78 eV, direct, at Γ.", "In r²SCAN, G₀W₀'s two edge states lie 1.06 eV apart. With bare exact exchange in place of r²SCAN's exchange and correlation they would lie 9.6 eV apart, so screening takes back 7.8 eV. The quasiparticles' weights Z are 0.70 at the top and 0.79 at the bottom.", "Convergence: 8 k-points, with the screening and the empty bands cut off at 100 eV, give an unconverged 1.27 eV between the final edge states. Extrapolating the mesh, from 4 and 8 points, changes that by +0.02 eV. The DFT code's own correction for the incomplete basis, taken from two further runs on that finer mesh, one without it and one with it and with the program's own choice of bands and screening cutoff, changes those states' separation by +0.49 eV. The numerical error is about ±0.25 eV, mostly from the basis. That error's share from the basis isn't measured for this crystal, but is taken as 40% of the correction, and at least 0.25 eV.", "The compact d levels of Cu converge very slowly with the basis in GW, so where they form a band edge, the gap rests on the DFT code's correction for that basis, and may be off by a few tenths of an eV. Spin–orbit coupling narrows r²SCAN's gap by 0.42 eV, and with its effect on each edge G₀W₀ would give about 1.36 eV."], "on_the_method": {"caveats": ["The compact d levels of Cu converge very slowly with the basis in GW, so where they form a band edge, the gap rests on the DFT code's correction for that basis, and may be off by a few tenths of an eV.", "The numerical error is about ±0.25 eV, mostly from the basis. That error's share from the basis isn't measured for this crystal, but is taken as 40% of the correction, and at least 0.25 eV."], "uncertainty_of_the_calculation": {"band gap": "0.25 eV"}}}, "run_times": {"this_calculation": ["G₀W₀@r²SCAN quasiparticle energies with their ground state, 2 runs (24 atoms, 1,394 bands, 100 eV screening cutoff): 11 min (4 k-points) and 16 min (8 k-points) on 16 vCPUs (Intel Xeon).", "G₀W₀@r²SCAN quasiparticle energies without the basis correction, with their ground state (24 atoms, 8 k-points, 1,394 bands, 100 eV screening cutoff): 52 s on 16 vCPUs (Intel Xeon).", "G₀W₀@r²SCAN quasiparticle energies with the basis correction, with their ground state (24 atoms, 8 k-points, 824 bands, 101 eV screening cutoff): 43 s on 16 vCPUs (Intel Xeon).", "r²SCAN single point with band energies, 2 runs (24 atoms, 3×3×3 k-mesh): 27 s (bands at 1 k-point) and 34 s (bands at 3 k-points) on 4 vCPUs (AMD EPYC).", "r²SCAN+SOC single point with band energies (24 atoms, 3×3×3 k-mesh, with a search for the band edges over many further k-points): 18 min on 16 vCPUs (AMD EPYC).", "Together these used 12 vCPU-hours."]}}